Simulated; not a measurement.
{"formula": "BaPt4In", "space_group": "F-43m", "property": "optical response and colour of a metal", "method": {"name": "r²SCAN", "program": "dft", "known_error": "In our tests on 21 metals, its reflectance near 633 nm missed the measured one by 4 percentage points in the median, but by 19 to 28 in copper, TiN and AuAl₂, and in an earlier test by 38 in VN."}, "notes": ["The spectrum is that of independent particles, without local fields or spin–orbit coupling. The free electrons' damping isn't calculated, but taken as 0.1 eV. The transitions between bands are smeared by 0.1 eV, and their lifetimes, which would smooth peaks and dips, are left out.", "A reflectance is a flat surface's at normal incidence, and the colour is that of its mirror reflection in daylight. They and ε are means over polarisations. The film is free-standing and has that mean ε, and the sunlight is AM1.5G. The sphere is far smaller than the wavelength, and a value for a range is a mean over photon energy. The dip is the lowest clear local minimum from 390 to 750 nm, and its place is only rough.", "The lowest plasmon is taken as the first energy at which ε₁ rises through zero with an ε₂ under 2, or under 5 if that zero is sharp. The strongest peak of energy loss can lie far higher. Over 8 eV ε₁ often grazes zero, so the plasmon can be many eV wide, and another zero could have counted. Its energy hasn't been tested against measurement."], "structure": {"cell": {"a": 7.796}, "sites": [["Ba", "4a", 0, 0, 0], ["Pt", "16e", 0.6241, 0.6241, 0.6241], ["In", "4c", 0.25, 0.25, 0.25]], "relaxed_in": "r²SCAN", "starting_structure": "a calculated one from the Alexandria database"}, "values": {"unscreened_plasma_energy_of_free_electrons_eV": 3.72, "lowest_plasmon_eV": 11.62, "interband_onset_eV": null, "reflectance_percent": {"450 nm": 57, "550 nm": 59, "633 nm": 55, "650 nm": 54}, "permittivity_at_633_nm": {"ε1": 7.1, "ε2": 27}, "dip_in_reflectance": {"wavelength_nm": 490, "reflectance_percent": 55}, "interband_ε2": {"0.5 eV": 34, "0.75 eV": 43, "1 eV": 39, "1.25 eV": 21, "1.5 eV": 23, "2 eV": 27, "3 eV": 16, "5 eV": 7.0}, "colour_CIELAB": {"L*": 81, "a*": -1, "b*": 1, "C*": 1}, "sunlight_absorbed_by_an_opaque_piece_percent": 43, "daylight_through_a_10_nm_film_percent": 17, "absorption_of_a_small_sphere_in_water_um2_per_um3": {"400 to 700 nm": 12, "700 to 1350 nm": 4.7}, "mean_interband_ε2_from_800_to_2500_nm": 33}, "ground_state": {"method": "r²SCAN", "program": "dft", "energy_above_hull_meV_per_atom": 95, "magnetic_order": "none"}, "notes_on_the_results": {"notes": ["The mean ε₁ first rises through zero at 0.51 eV, but with an ε₂ of 45 that is too damped to count as a plasmon. The lowest zero that is sharp, or has little loss, is the plasmon at 11.62 eV.", "Up to 8 eV, the mean ε₂ of the transitions between bands has local peaks of 42 at 0.8 eV and 29 at 2.1 eV. It is already over 1 at 0.3 eV, the lowest energy that is looked at, so no onset is given. A clear window, in which it stays under 1 just above the plasmon, is looked for only where the plasmon lies under 5 eV.", "The absorption of a small sphere of it in water has no strong, clear peak between 0.5 and 5 eV, but rises to 63 μm² per μm³ by 5 eV. The sphere's plasmon needs ε₁ near −3.5 and a small ε₂."]}, "run_times": {"this_property": ["r²SCAN single point with independent-particle optics (6 atoms, 8×8×8 k-mesh, 108 bands, k·p interpolation between the k-points): 62 s on 4 vCPUs (Intel Xeon)."]}}